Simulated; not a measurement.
{"formula": "Ba3Fe2ZrO8", "space_group": "P-3m1", "property": "magnetic ordering temperature, exchange couplings and magnons", "method": {"name": "r²SCAN+U (U = 2.5 eV on Fe) fit to collinear orders' energies, with a classical Monte Carlo", "program": "The DFT code and UppASD 6.0.2", "known_error": "On oxides and fluorides with a U it was mostly too low, and came within a quarter of the measured ordering temperature for 7 of 9 in our first test but only 1 of 11 in a second, where it gave 0.1 to 2 times the measured one, and it was far too high for a ferromagnetic iodide."}, "notes": ["The couplings are from the energies of collinear orders, with the relaxed crystal held. 13 runs were made, in cells of up to 28 atoms. The k-meshes have 24 to 48 points.", "The magnons are from linear spin-wave theory without anisotropy.", "The Curie–Weiss temperature is much rougher than an ordering temperature, and can have the wrong sign where couplings compete.", "A coupling's neighbours are the number of such pairs that an atom of its first site has, on average.", "With the same couplings, quantum spins S would have mean-field and Curie–Weiss temperatures (S + 1)/S times as large as these classical ones.", "With a U the couplings and magnons may still be too strong. Classical spins order too low, which can hide that in the temperature.", "The remaining notes are on the crystal's structure and ground state.", "In our tests on oxides, the gap in r²SCAN with a U missed measured ones by 0.5 eV on average, and was about as often too wide as too narrow.", "r²SCAN+U can choose the wrong magnetic order, or give one to a crystal that really has none."], "structure": {"cell": {"a": 5.882, "c": 7.485}, "sites": [["Ba", "1a", 0, 0, 0], ["Ba", "2d", "1/3", "2/3", 0.341], ["Fe", "2d", "1/3", "2/3", 0.7795], ["Zr", "1b", 0, 0, 0.5], ["O", "2d", "1/3", "2/3", 0.0184], ["O", "6i", 0.1642, 0.8358, 0.6689]], "relaxed_in": "r²SCAN+U (U = 2.5 eV on Fe)", "starting_structure": "a calculated one from the Alexandria database"}, "values": {"neel_temperature_K": 31, "mean_field_temperature_K": 43, "curie_weiss_temperature_K": -70, "model_keeps_the_order": true, "magnon_bandwidth_meV": 4.8, "fastest_magnon_speed_km_per_s": 2.8, "mean_spins_with_what_they_induce_μB": {"Fe": 5.0}, "chief_couplings": [{"pair": "Fe–Fe", "distance_Å": 4.74, "neighbours": 3, "spins": "opposed", "J_meV": -0.57}, {"pair": "Fe–Fe", "distance_Å": 5.39, "neighbours": 3, "spins": "opposed", "J_meV": -1.8}, {"pair": "Fe–Fe", "distance_Å": 5.88, "neighbours": 6, "spins": "parallel", "J_meV": -0.63}, {"pair": "Fe–Fe", "distance_Å": 7.48, "neighbours": 2, "spins": "parallel", "J_meV": 0.16}, {"pair": "Fe–Fe", "distance_Å": 7.98, "neighbours": 3, "spins": "opposed", "J_meV": -2.48}]}, "ground_state": {"method": "r²SCAN+U", "program": "dft", "energy_above_hull_meV_per_atom": 62, "magnetic_order": "antiferromagnetic"}, "notes_on_the_results": {"notes": ["They are fitted to E = −Σ J e·e over pairs of unit vectors, so a positive J favours parallel spins. There are 6 couplings, out to 8.0 Å, which take in those of longer bonds. Of the couplings, 1 is too small to tell from none, and taken as none. The fit misses the energies by 0.04 meV per spin, where those energies span 15 meV per spin.", "All of one atom's couplings add up to: Fe +11.1 meV. In such a sum each counts as positive where it favours this order. In the model, parallel spins lie 15 meV per spin above this order, with the structure held.", "In the model this order is stable against every small turn, so no spiral, canting or other order lies lower."]}, "run_times": {"this_property": ["r²SCAN+U single point, 6 runs (spin-polarised): from 13 s (14 atoms, 48 k-points) to 47 s (28 atoms, 36 k-points) on 4 vCPUs (Intel Xeon), summing to 3.0 min.", "r²SCAN+U single point, 7 runs (28 atoms, 24 k-points, spin-polarised): 8 to 20 s each on 16 vCPUs (Intel Xeon), summing to 1.7 min.", "UppASD, classical Heisenberg Monte Carlo temperature scan with the model's ground state and spin waves (2 spins and 17 couplings per cell, supercells of some thousands of spins): 19 s on 16 vCPUs (Intel Xeon).", "Together these used 44 vCPU-minutes."]}}